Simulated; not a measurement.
{"formula": "WIr", "space_group": "Pmma", "property": "electric field gradients and quadrupole couplings", "method": {"name": "r²SCAN", "program": "dft", "known_error": "These runs use's own PAW data, which differ from the ground state's."}, "notes": ["The gradients are for atoms at rest. Vzz is the tensor's principal value of largest size. A coupling is the size of eQVzz/h, for the isotope's tabulated quadrupole moment Q (Stone, IAEA, INDC(NDS)-0833, 2021).", "Spin–orbit coupling is left out, which can move the gradients at and beside W and Ir. In our tests it moved some heavy elements' by next to nothing, and Bi's in Bi₂Se₃ by over half.", "We haven't compared a gradient at W with measurement, so the known error doesn't cover it."], "caution": "Some of these results are doubtful; see the notes after them.", "values": {"sites": {"W": {"Vzz_1e21_V_per_m2": -13.4, "asymmetry": 0.48}, "Ir": {"Vzz_1e21_V_per_m2": -7.7, "asymmetry": 0.63, "Vzz_axis": "along a", "isotope": "191Ir", "quadrupole_coupling_size_MHz": 152, "highest_NQR_line_MHz": 80.9}}}, "structure": {"cell": {"a": 4.456, "b": 2.766, "c": 4.827}, "sites": [["W", "2e", 0.25, 0, 0.1724], ["Ir", "2f", 0.25, 0.5, 0.6768]], "relaxed_in": "r²SCAN", "starting_structure": "a measured one from the Crystallography Open Database"}, "ground_state": {"method": "r²SCAN", "program": "dft", "energy_above_hull_meV_per_atom": 0, "magnetic_order": "none"}, "notes_on_the_results": {"notes": ["By Löwdin's projections in the DFT code, Ir's d orbitals hold 7.86 electrons, and dxy + dx²−y² − (dxz + dyz)/2 − dz² is +0.01, with z along the axis of Vzz. These counts move charge from anions to cations, so they compare only between sites with like neighbours, and to about 0.03 electron. A positive imbalance makes Vzz more positive, but uneven p orbitals, which aren't counted, often outweigh it.", "The gradient at Ir is less sure than the known error says.", "At W, a coarser mesh of k-points may change the gradient by up to a quarter, or by 0.04 × 10²¹ V/m² where it is small."]}, "run_times": {"this_property": ["r²SCAN single point with electric field gradients (4 atoms, 16,704 k-points): 2.9 min on 4 vCPUs (Intel Xeon).", "r²SCAN single point with electric field gradients on a coarser k-mesh as a check (4 atoms, 6,240 k-points): 1.7 min on 4 vCPUs (Intel Xeon).", "r²SCAN single point (4 atoms, 3,520 k-points): 33 s on 4 vCPUs (Intel Xeon).", "Together these used 21 vCPU-minutes."]}}